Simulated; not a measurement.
{"material": "amorphous Ho₀.₆Al₀.₄O₁.₅ on 3C-SiC", "family": "amorphous insulators on silicon, germanium and other cubic channels", "design": {"channel": "3C-SiC", "host": "Ho", "guest": "Al", "share": 0.4, "nitrogen": 0}, "what": "one periodic stack of amorphous Ho₀.₆Al₀.₄O₁.₅ and 3C-SiC(001), with two interfaces", "formula": "Al14Ho20C60O71Si70", "method": "A stack is periodic, with two abrupt interfaces on 3C-SiC(001), and has no native oxide, interlayer, hydrogen or fixed charge. Both of the channel's faces end in Si. The insulator has just enough extra anions to take the electrons of the faces' cut bonds. The insulator was melted and quenched between the faces by the learned potential PET-MAD, with every mass set to 25 u, under restraints that keep the channel whole, its back bonds free of anions, the anions apart and the film unpolarised. Then r²SCAN relaxed it for up to about eight steps at one k-point, with the channel's inner planes held, and lined up the two sides by the potentials at their atoms. The insulator's edges are medians over 6 cells of the glass alone, which PET-MAD quenched and r²SCAN relaxed. They are from PBE0 with 1/ε∞ of exact exchange, in one snapshot of PET-MAD's zero-point and 300 K vibrations. The channel's edges are HSE06's at r²SCAN's lattice, with the valence edge raised as spin–orbit coupling raises r²SCAN's. The code is our DFT code, but for the channel's lattice and spin–orbit shift and the glass's ε∞, which are VASP's.", "check_against_measurements": {"summary": "This method failed its check, against internal photoemission from one group on 12 channels and photoemission from seven groups on silicon. Between channels, a change in the insulator's conduction edge over the channel's valence edge was 0.68 eV off (root mean square), where 0.5 was allowed and predicting no change gives 0.70. A change of insulator was 0.69 eV off for electrons, against 0.64, and 0.87 for holes, against 0.92. Without silica, both were about twice as far off as predicting no change. Against internal photoemission, the conduction edges of insulators other than silica lay 0.5 eV too low on silicon, on average, and 0.5 eV too high on germanium. Barriers for holes were 0.7 eV too high on average, and Al₂O₃'s and HfO₂'s on silicon 0.9 to 2.3 eV too high. Nine of the alloy channels weren't compared, SiGe among them. The channel's gap, which the barrier for electrons subtracts, is unchecked, as are the density, the permittivity and the bonds.", "properties": {}}, "known_limit": "Where our DFT code holds a lanthanide's 4f shell in the core, it uses pslibrary's PAW files with an added f projector. That projector was set by agreement with VASP, so a repeat in VASP isn't wholly independent.", "caveats": ["The potential feels no long-range field, and it sets where the ions near the interface end up, and so the interface's dipole. Melting eight pairs again in r²SCAN moved their mean barriers by up to 0.7 eV, and the standard errors leave that out.", "A stack has a gap if r²SCAN gives it over 0.3 eV at its one k-point. The others are averaged in, and the mean is unsound if they are the majority.", "The learned potential treated Ho as Y. DFT has Ho with its 4f shell in the core, so the edges leave out any 4f levels.", "By our own rule, a cell is partly crystallised if its cations' strongest Bragg peak is over half a perfect crystal's. Glassy ones have 0.15 to 0.4 of it, and some lie between.", "The hybrid's gaps of these glasses can miss those of real films by about 2 eV either way. Silica's is 9.9 eV against a measured 8.9 (Afanas'ev and Stesmans, 2000)."], "this_stack": {"electron_barrier_ev": 2.945, "hole_barrier_ev": 0.975, "r2scan_gap_at_one_k_point_ev": 2.512}, "mean_of_all_stacks": {"electron_barrier_ev": 2.908, "hole_barrier_ev": 1.012, "percent_with_a_gap": 100.0}, "partly_crystallised": false, "strongest_bragg_peak_of_the_cations": 0.381, "mean_atom_of_the_channel_faces": {"bonds_to_insulator_anions": 2.05, "bonds_to_insulator_cations": 0.0, "bonds_along_the_face": 0.0, "share_with_under_four_bonds": 0.0}, "largest_force_left_ev_angstrom": 0.071, "quench_ps": 14.1, "structure_from_learned_potential": {"lattice_angstrom": [[8.708, 4.354, 0.0], [-4.354, 8.708, 0.0], [0.0, 0.0, 29.611]], "sites_fractional": [["Si", 0.9983, 0.9982, 0.4329], ["Si", 0.2706, 0.1001, 0.4476], ["Si", 0.1804, 0.3943, 0.4381], ["Si", 0.5242, 0.5039, 0.4468], ["Si", 0.3765, 0.7839, 0.4477], ["Si", 0.7246, 0.9058, 0.4504], ["Si", 0.6247, 0.2107, 0.4472], ["Si", 0.9057, 0.3038, 0.4357], ["Si", 0.8142, 0.6066, 0.4338], ["Si", 0.0835, 0.6936, 0.4324], ["C", 0.2458, 0.2446, 0.4051], ["C", 0.3513, 0.9498, 0.412], ["C", 0.4488, 0.6469, 0.4093], ["C", 0.5523, 0.35, 0.4086], ["C", 0.6534, 0.0504, 0.4113], ["C", 0.7529, 0.7617, 0.4049], ["C", 0.8527, 0.4522, 0.4005], ["C", 0.95, 0.1512, 0.4008], ["C", 0.0454, 0.848, 0.3992], ["C", 0.1455, 0.5448, 0.401], ["Si", 0.1011, 0.1991, 0.3658], ["Si", 0.2034, 0.9007, 0.3677], ["Si", 0.3018, 0.5976, 0.3681], ["Si", 0.4005, 0.2987, 0.3697], ["Si", 0.5011, 0.9999, 0.3721], ["Si", 0.5987, 0.7037, 0.3695], ["Si", 0.6981, 0.3998, 0.3672], ["Si", 0.7965, 0.099, 0.3677], ["Si", 0.896, 0.8017, 0.3649], ["Si", 0.9994, 0.4989, 0.3642], ["C", 0.15, 0.05, 0.3308], ["C", 0.45, 0.15, 0.3308], ["C", 0.35, 0.45, 0.3308], ["C", 0.65, 0.55, 0.3308], ["C", 0.55, 0.85, 0.3308], ["C", 0.85, 0.95, 0.3308], ["C", 0.75, 0.25, 0.3308], ["C", 0.05, 0.35, 0.3308], ["C", 0.95, 0.65, 0.3308], ["C", 0.25, 0.75, 0.3308], ["Si", 0.0, 0.0, 0.2941], ["Si", 0.3, 0.1, 0.2941], ["Si", 0.2, 0.4, 0.2941], ["Si", 0.5, 0.5, 0.2941], ["Si", 0.4, 0.8, 0.2941], ["Si", 0.7, 0.9, 0.2941], ["Si", 0.6, 0.2, 0.2941], ["Si", 0.9, 0.3, 0.2941], ["Si", 0.8, 0.6, 0.2941], ["Si", 0.1, 0.7, 0.2941], ["C", 0.25, 0.25, 0.2573], ["C", 0.35, 0.95, 0.2573], ["C", 0.45, 0.65, 0.2573], ["C", 0.55, 0.35, 0.2573], ["C", 0.65, 0.05, 0.2573], ["C", 0.75, 0.75, 0.2573], ["C", 0.85, 0.45, 0.2573], ["C", 0.95, 0.15, 0.2573], ["C", 0.05, 0.85, 0.2573], ["C", 0.15, 0.55, 0.2573], ["Si", 0.1, 0.2, 0.2206], ["Si", 0.2, 0.9, 0.2206], ["Si", 0.3, 0.6, 0.2206], ["Si", 0.4, 0.3, 0.2206], ["Si", 0.5, 1.0, 0.2206], ["Si", 0.6, 0.7, 0.2206], ["Si", 0.7, 0.4, 0.2206], ["Si", 0.8, 0.1, 0.2206], ["Si", 0.9, 0.8, 0.2206], ["Si", 1.0, 0.5, 0.2206], ["C", 0.15, 0.05, 0.1838], ["C", 0.45, 0.15, 0.1838], ["C", 0.35, 0.45, 0.1838], ["C", 0.65, 0.55, 0.1838], ["C", 0.55, 0.85, 0.1838], ["C", 0.85, 0.95, 0.1838], ["C", 0.75, 0.25, 0.1838], ["C", 0.05, 0.35, 0.1838], ["C", 0.95, 0.65, 0.1838], ["C", 0.25, 0.75, 0.1838], ["Si", 0.0, 0.0, 0.147], ["Si", 0.3, 0.1, 0.147], ["Si", 0.2, 0.4, 0.147], ["Si", 0.5, 0.5, 0.147], ["Si", 0.4, 0.8, 0.147], ["Si", 0.7, 0.9, 0.147], ["Si", 0.6, 0.2, 0.147], ["Si", 0.9, 0.3, 0.147], ["Si", 0.8, 0.6, 0.147], ["Si", 0.1, 0.7, 0.147], ["C", 0.25, 0.25, 0.1103], ["C", 0.35, 0.95, 0.1103], ["C", 0.45, 0.65, 0.1103], ["C", 0.55, 0.35, 0.1103], ["C", 0.65, 0.05, 0.1103], ["C", 0.75, 0.75, 0.1103], ["C", 0.85, 0.45, 0.1103], ["C", 0.95, 0.15, 0.1103], ["C", 0.05, 0.85, 0.1103], ["C", 0.15, 0.55, 0.1103], ["Si", 0.1015, 0.1961, 0.0753], ["Si", 0.2004, 0.8978, 0.0702], ["Si", 0.2995, 0.6035, 0.0739], ["Si", 0.3993, 0.298, 0.076], ["Si", 0.4959, 0.9978, 0.0729], ["Si", 0.6028, 0.7011, 0.0726], ["Si", 0.7006, 0.4034, 0.0758], ["Si", 0.7997, 0.099, 0.0753], ["Si", 0.9007, 0.7993, 0.0708], ["Si", 0.9988, 0.5049, 0.0743], ["C", 0.1494, 0.052, 0.0336], ["C", 0.4425, 0.151, 0.0369], ["C", 0.354, 0.4489, 0.0417], ["C", 0.6576, 0.5489, 0.0363], ["C", 0.5475, 0.8489, 0.0341], ["C", 0.8501, 0.9548, 0.035], ["C", 0.7473, 0.2522, 0.0417], ["C", 0.0503, 0.3492, 0.0425], ["C", 0.9512, 0.649, 0.0311], ["C", 0.2496, 0.746, 0.0309], ["Si", 0.9925, 0.0224, 0.9968], ["Si", 0.2915, 0.1215, 0.9967], ["Si", 0.2007, 0.4011, 0.0101], ["Si", 0.5043, 0.4892, 0.0055], ["Si", 0.4098, 0.7686, 0.9942], ["Si", 0.6921, 0.9265, 0.001], ["Si", 0.5954, 0.2148, 0.0067], ["Si", 0.9012, 0.2965, 0.0093], ["Si", 0.8072, 0.5744, 0.9948], ["Si", 0.1067, 0.675, 0.9903], ["O", 0.6831, 0.2566, 0.6082], ["Ho", 0.2039, 0.7871, 0.5372], ["Ho", 0.2369, 0.3838, 0.7642], ["O", 0.1587, 0.5203, 0.9763], ["Al", 0.4014, 0.3206, 0.5087], ["Al", 0.3083, 0.6201, 0.6845], ["O", 0.4264, 0.7782, 0.4995], ["Al", 0.9349, 0.9917, 0.5456], ["O", 0.7927, 0.6227, 0.9436], ["O", 0.9247, 0.7545, 0.6554], ["O", 0.8226, 0.6375, 0.7399], ["Ho", 0.5853, 0.6044, 0.7379], ["O", 0.078, 0.3302, 0.8875], ["O", 0.0837, 0.7193, 0.9382], ["O", 0.0413, 0.3059, 0.7874], ["O", 0.1284, 0.0278, 0.4639], ["O", 0.7431, 0.9504, 0.6938], ["O", 0.5577, 0.0765, 0.7982], ["O", 0.2136, 0.7403, 0.4622], ["O", 0.7729, 0.2666, 0.4648], ["Ho", 0.868, 0.4257, 0.7645], ["O", 0.4571, 0.6159, 0.9748], ["O", 0.55, 0.3504, 0.9772], ["Ho", 0.9025, 0.4573, 0.8933], ["O", 0.0022, 0.9111, 0.8564], ["O", 0.6024, 0.8072, 0.7737], ["O", 0.3532, 0.9916, 0.6757], ["O", 0.0386, 0.4916, 0.713], ["O", 0.0194, 0.0501, 0.6889], ["Al", 0.8616, 0.0676, 0.7179], ["O", 0.5533, 0.198, 0.6916], ["O", 0.5465, 0.1967, 0.4955], ["Al", 0.9929, 0.6732, 0.7083], ["O", 0.6682, 0.8753, 0.5008], ["O", 0.5109, 0.4674, 0.5012], ["O", 0.1626, 0.5866, 0.5662], ["O", 0.1156, 0.0203, 0.553], ["O", 0.8815, 0.6346, 0.8496], ["Ho", 0.0461, 0.2923, 0.6697], ["Ho", 0.2848, 0.2647, 0.8969], ["Ho", 0.5985, 0.2751, 0.8274], ["O", 0.4072, 0.0802, 0.5855], ["O", 0.6958, 0.8981, 0.8612], ["Ho", 0.6216, 0.6472, 0.5348], ["O", 0.7024, 0.8594, 0.9527], ["O", 0.9804, 0.8045, 0.5508], ["O", 0.5902, 0.921, 0.6193], ["O", 0.6773, 0.5753, 0.4622], ["O", 0.6413, 0.0805, 0.9784], ["O", 0.3005, 0.163, 0.4985], ["Al", 0.7612, 0.857, 0.6391], ["O", 0.8842, 0.0391, 0.7758], ["O", 0.9509, 0.649, 0.4635], ["Ho", 0.8688, 0.8031, 0.9047], ["O", 0.4697, 0.5746, 0.5854], ["O", 0.4138, 0.9243, 0.8537], ["Ho", 0.1946, 0.9028, 0.8997], ["O", 0.2474, 0.2767, 0.9778], ["Ho", 0.5296, 0.9979, 0.7236], ["Al", 0.8223, 0.3212, 0.5721], ["O", 0.3868, 0.8395, 0.9466], ["Al", 0.5665, 0.9052, 0.8206], ["Ho", 0.8642, 0.8064, 0.7967], ["Al", 0.3026, 0.4981, 0.5879], ["Ho", 0.6373, 0.0712, 0.5651], ["O", 0.8478, 0.1593, 0.5424], ["O", 0.6443, 0.4289, 0.7766], ["Al", 0.6841, 0.2976, 0.6676], ["O", 0.633, 0.4722, 0.6704], ["O", 0.8601, 0.4197, 0.9762], ["Al", 0.359, 0.0827, 0.8194], ["O", 0.3545, 0.5606, 0.739], ["O", 0.8504, 0.9711, 0.6009], ["O", 0.3316, 0.9948, 0.7694], ["O", 0.2765, 0.8358, 0.6021], ["O", 0.8793, 0.9607, 0.4694], ["O", 0.475, 0.7, 0.6726], ["O", 0.8113, 0.3025, 0.8494], ["Ho", 0.5401, 0.9872, 0.9134], ["O", 0.9433, 0.3837, 0.6119], ["Ho", 0.1759, 0.9323, 0.7279], ["Ho", 0.3682, 0.2375, 0.6521], ["O", 0.2905, 0.4731, 0.647], ["Al", 0.5733, 0.6021, 0.6337], ["Ho", 0.0776, 0.9287, 0.6275], ["O", 0.2968, 0.4304, 0.473], ["Ho", 0.9875, 0.1517, 0.8369], ["O", 0.9417, 0.1715, 0.9774], ["O", 0.238, 0.2523, 0.7089], ["O", 0.1728, 0.7403, 0.6835], ["O", 0.3609, 0.2756, 0.8177], ["O", 0.0405, 0.7805, 0.7557], ["O", 0.3255, 0.3286, 0.564], ["Al", 0.2445, 0.1485, 0.5641], ["O", 0.0398, 0.3475, 0.465], ["O", 0.3085, 0.0699, 0.945], ["O", 0.508, 0.1963, 0.8907], ["O", 0.7117, 0.693, 0.6082], ["Al", 0.4115, 0.9294, 0.6231], ["O", 0.0174, 0.9505, 0.9498], ["O", 0.2103, 0.0929, 0.8568], ["Ho", 0.9378, 0.6045, 0.5901], ["O", 0.83, 0.2515, 0.7034], ["O", 0.7865, 0.4873, 0.5484], ["O", 0.1701, 0.1709, 0.6198]]}, "structure_after_r2scan": {"lattice_angstrom": [[8.708, 4.354, 0.0], [-4.354, 8.708, 0.0], [0.0, 0.0, 29.611]], "sites_fractional": [["Si", 0.9999, 0.9984, 0.433], ["Si", 0.273, 0.1003, 0.4466], ["Si", 0.1873, 0.3949, 0.4363], ["Si", 0.5112, 0.5001, 0.4483], ["Si", 0.377, 0.7836, 0.4476], ["Si", 0.7256, 0.9045, 0.4503], ["Si", 0.6279, 0.2103, 0.447], ["Si", 0.9104, 0.3047, 0.436], ["Si", 0.8102, 0.6051, 0.4343], ["Si", 0.0831, 0.6942, 0.433], ["C", 0.2469, 0.2436, 0.4039], ["C", 0.3517, 0.9496, 0.4117], ["C", 0.4475, 0.647, 0.409], ["C", 0.5523, 0.3493, 0.4087], ["C", 0.6549, 0.0497, 0.4112], ["C", 0.7527, 0.7609, 0.4047], ["C", 0.8535, 0.4519, 0.4008], ["C", 0.9519, 0.1516, 0.4009], ["C", 0.0457, 0.8478, 0.3993], ["C", 0.1463, 0.5463, 0.4009], ["Si", 0.1015, 0.1988, 0.3657], ["Si", 0.2032, 0.9005, 0.368], ["Si", 0.302, 0.5987, 0.3681], ["Si", 0.402, 0.2983, 0.3697], ["Si", 0.502, 0.9997, 0.3723], ["Si", 0.5982, 0.7029, 0.37], ["Si", 0.6982, 0.3997, 0.368], ["Si", 0.7976, 0.0994, 0.368], ["Si", 0.8961, 0.8016, 0.3652], ["Si", 0.9995, 0.4993, 0.3646], ["C", 0.15, 0.05, 0.3308], ["C", 0.45, 0.15, 0.3308], ["C", 0.35, 0.45, 0.3308], ["C", 0.65, 0.55, 0.3308], ["C", 0.55, 0.85, 0.3308], ["C", 0.85, 0.95, 0.3308], ["C", 0.75, 0.25, 0.3308], ["C", 0.05, 0.35, 0.3308], ["C", 0.95, 0.65, 0.3308], ["C", 0.25, 0.75, 0.3308], ["Si", 0.0, 0.0, 0.2941], ["Si", 0.3, 0.1, 0.2941], ["Si", 0.2, 0.4, 0.2941], ["Si", 0.5, 0.5, 0.2941], ["Si", 0.4, 0.8, 0.2941], ["Si", 0.7, 0.9, 0.2941], ["Si", 0.6, 0.2, 0.2941], ["Si", 0.9, 0.3, 0.2941], ["Si", 0.8, 0.6, 0.2941], ["Si", 0.1, 0.7, 0.2941], ["C", 0.25, 0.25, 0.2573], ["C", 0.35, 0.95, 0.2573], ["C", 0.45, 0.65, 0.2573], ["C", 0.55, 0.35, 0.2573], ["C", 0.65, 0.05, 0.2573], ["C", 0.75, 0.75, 0.2573], ["C", 0.85, 0.45, 0.2573], ["C", 0.95, 0.15, 0.2573], ["C", 0.05, 0.85, 0.2573], ["C", 0.15, 0.55, 0.2573], ["Si", 0.1, 0.2, 0.2206], ["Si", 0.2, 0.9, 0.2206], ["Si", 0.3, 0.6, 0.2206], ["Si", 0.4, 0.3, 0.2206], ["Si", 0.5, 1.0, 0.2206], ["Si", 0.6, 0.7, 0.2206], ["Si", 0.7, 0.4, 0.2206], ["Si", 0.8, 0.1, 0.2206], ["Si", 0.9, 0.8, 0.2206], ["Si", 1.0, 0.5, 0.2206], ["C", 0.15, 0.05, 0.1838], ["C", 0.45, 0.15, 0.1838], ["C", 0.35, 0.45, 0.1838], ["C", 0.65, 0.55, 0.1838], ["C", 0.55, 0.85, 0.1838], ["C", 0.85, 0.95, 0.1838], ["C", 0.75, 0.25, 0.1838], ["C", 0.05, 0.35, 0.1838], ["C", 0.95, 0.65, 0.1838], ["C", 0.25, 0.75, 0.1838], ["Si", 0.0, 0.0, 0.147], ["Si", 0.3, 0.1, 0.147], ["Si", 0.2, 0.4, 0.147], ["Si", 0.5, 0.5, 0.147], ["Si", 0.4, 0.8, 0.147], ["Si", 0.7, 0.9, 0.147], ["Si", 0.6, 0.2, 0.147], ["Si", 0.9, 0.3, 0.147], ["Si", 0.8, 0.6, 0.147], ["Si", 0.1, 0.7, 0.147], ["C", 0.25, 0.25, 0.1103], ["C", 0.35, 0.95, 0.1103], ["C", 0.45, 0.65, 0.1103], ["C", 0.55, 0.35, 0.1103], ["C", 0.65, 0.05, 0.1103], ["C", 0.75, 0.75, 0.1103], ["C", 0.85, 0.45, 0.1103], ["C", 0.95, 0.15, 0.1103], ["C", 0.05, 0.85, 0.1103], ["C", 0.15, 0.55, 0.1103], ["Si", 0.1015, 0.1966, 0.0747], ["Si", 0.2006, 0.898, 0.0698], ["Si", 0.2995, 0.6031, 0.0734], ["Si", 0.3988, 0.2982, 0.0755], ["Si", 0.4961, 0.998, 0.0724], ["Si", 0.6028, 0.701, 0.0721], ["Si", 0.701, 0.4033, 0.0753], ["Si", 0.7997, 0.099, 0.0747], ["Si", 0.9007, 0.7993, 0.0704], ["Si", 0.999, 0.5046, 0.0738], ["C", 0.1499, 0.0523, 0.0332], ["C", 0.4424, 0.1512, 0.0366], ["C", 0.353, 0.4484, 0.0411], ["C", 0.6578, 0.5486, 0.0358], ["C", 0.548, 0.8494, 0.0338], ["C", 0.8503, 0.9547, 0.0346], ["C", 0.7473, 0.2521, 0.0412], ["C", 0.0502, 0.3491, 0.042], ["C", 0.9512, 0.6493, 0.0308], ["C", 0.2501, 0.7463, 0.0307], ["Si", 0.9932, 0.0223, 0.9961], ["Si", 0.292, 0.1218, 0.996], ["Si", 0.2, 0.4008, 0.0089], ["Si", 0.5039, 0.4892, 0.0051], ["Si", 0.4097, 0.7697, 0.9938], ["Si", 0.6928, 0.9259, 0.0003], ["Si", 0.5952, 0.2143, 0.0061], ["Si", 0.9008, 0.2968, 0.0085], ["Si", 0.808, 0.575, 0.9938], ["Si", 0.1073, 0.6761, 0.9899], ["O", 0.6938, 0.2552, 0.6074], ["Ho", 0.2115, 0.7863, 0.5382], ["Ho", 0.2434, 0.3792, 0.7651], ["O", 0.1571, 0.521, 0.9758], ["Al", 0.4098, 0.3161, 0.509], ["Al", 0.3176, 0.6146, 0.6855], ["O", 0.4286, 0.7744, 0.4992], ["Al", 0.9436, 0.9916, 0.5455], ["O", 0.7971, 0.6238, 0.9425], ["O", 0.9354, 0.7548, 0.6541], ["O", 0.8317, 0.6364, 0.74], ["Ho", 0.5937, 0.6019, 0.7384], ["O", 0.0868, 0.3356, 0.8837], ["O", 0.0869, 0.7227, 0.9379], ["O", 0.0448, 0.3026, 0.785], ["O", 0.1309, 0.029, 0.4634], ["O", 0.7502, 0.9491, 0.6924], ["O", 0.5653, 0.0745, 0.7978], ["O", 0.2134, 0.7411, 0.4628], ["O", 0.7769, 0.2656, 0.4644], ["Ho", 0.8745, 0.4217, 0.7601], ["O", 0.4584, 0.617, 0.9748], ["O", 0.5488, 0.3501, 0.9768], ["Ho", 0.9098, 0.4585, 0.8919], ["O", 0.0051, 0.9128, 0.8556], ["O", 0.6107, 0.8054, 0.7733], ["O", 0.367, 0.9923, 0.6756], ["O", 0.046, 0.4912, 0.7113], ["O", 0.0287, 0.0491, 0.6888], ["Al", 0.8697, 0.0649, 0.7173], ["O", 0.5636, 0.195, 0.6913], ["O", 0.5531, 0.1939, 0.496], ["Al", 0.0017, 0.6743, 0.7078], ["O", 0.6705, 0.8724, 0.5007], ["O", 0.5157, 0.4651, 0.5039], ["O", 0.1717, 0.5879, 0.567], ["O", 0.1237, 0.0211, 0.553], ["O", 0.8903, 0.6385, 0.8503], ["Ho", 0.0556, 0.2915, 0.6695], ["Ho", 0.289, 0.2604, 0.8956], ["Ho", 0.6068, 0.2717, 0.8269], ["O", 0.4171, 0.0848, 0.5853], ["O", 0.6993, 0.895, 0.8616], ["Ho", 0.6278, 0.6436, 0.535], ["O", 0.7049, 0.8593, 0.9519], ["O", 0.9896, 0.8041, 0.5504], ["O", 0.5983, 0.9172, 0.6163], ["O", 0.6715, 0.5751, 0.4617], ["O", 0.6395, 0.0794, 0.9776], ["O", 0.3054, 0.1647, 0.4968], ["Al", 0.7686, 0.8553, 0.638], ["O", 0.8833, 0.0408, 0.7757], ["O", 0.949, 0.6485, 0.463], ["Ho", 0.8721, 0.8046, 0.9044], ["O", 0.478, 0.5726, 0.5862], ["O", 0.4183, 0.9211, 0.8528], ["Ho", 0.1952, 0.9045, 0.9], ["O", 0.2465, 0.2764, 0.9765], ["Ho", 0.5396, 0.997, 0.7242], ["Al", 0.8331, 0.3208, 0.5718], ["O", 0.3871, 0.8386, 0.9457], ["Al", 0.5729, 0.9029, 0.8203], ["Ho", 0.8722, 0.8069, 0.7966], ["Al", 0.3105, 0.4966, 0.5886], ["Ho", 0.6467, 0.0713, 0.5645], ["O", 0.8571, 0.1586, 0.542], ["O", 0.6542, 0.4243, 0.776], ["Al", 0.6931, 0.2948, 0.6669], ["O", 0.645, 0.4695, 0.6709], ["O", 0.86, 0.4199, 0.9753], ["Al", 0.3658, 0.0802, 0.8195], ["O", 0.3639, 0.5525, 0.7396], ["O", 0.8585, 0.9703, 0.6002], ["O", 0.3396, 0.9955, 0.7687], ["O", 0.2831, 0.841, 0.6023], ["O", 0.8805, 0.9597, 0.4689], ["O", 0.4851, 0.6935, 0.674], ["O", 0.817, 0.2992, 0.8509], ["Ho", 0.5416, 0.9821, 0.913], ["O", 0.9563, 0.383, 0.6109], ["Ho", 0.1877, 0.9313, 0.7262], ["Ho", 0.3756, 0.2348, 0.6541], ["O", 0.2998, 0.4673, 0.6475], ["Al", 0.5831, 0.5992, 0.6343], ["Ho", 0.0834, 0.9292, 0.6272], ["O", 0.3202, 0.43, 0.4663], ["Ho", 0.9912, 0.1531, 0.8354], ["O", 0.9412, 0.1711, 0.977], ["O", 0.2454, 0.2496, 0.7099], ["O", 0.1845, 0.7374, 0.6842], ["O", 0.3677, 0.2733, 0.8172], ["O", 0.0449, 0.7878, 0.7542], ["O", 0.3251, 0.3295, 0.5624], ["Al", 0.2512, 0.1492, 0.5652], ["O", 0.0481, 0.3498, 0.4643], ["O", 0.3108, 0.0692, 0.9443], ["O", 0.51, 0.1888, 0.8886], ["O", 0.7214, 0.6891, 0.6084], ["Al", 0.4208, 0.9329, 0.6222], ["O", 0.0195, 0.9528, 0.9487], ["O", 0.2141, 0.0918, 0.8561], ["Ho", 0.9456, 0.6044, 0.59], ["O", 0.8405, 0.25, 0.7017], ["O", 0.796, 0.4876, 0.5483], ["O", 0.1796, 0.1673, 0.6211]]}, "definitions": "The barrier for holes is the channel's valence edge less the insulator's, and that for electrons is the insulator's conduction edge less the channel's. By our own rule, the glass's valence edge passes over one filled level for every 20 anions, which in oxides usually puts it 0.2 to 0.7 eV under the highest, and with nitrogen can put it further. Its conduction edge passes over up to as many empty levels that are spread over fewer than ten atoms.", "run_times": ["r²SCAN and HSE06 on the channel's crystal in our DFT code (8 atoms): 9 s on 16 vCPUs (AMD EPYC).", "melt, quench and vibrations of the glass with PET-MAD, 6 runs (105 atoms): 2,509 to 5,559 s each on 4 vCPUs (AMD EPYC).", "r²SCAN relaxation of the glass in our DFT code, 6 runs (105 atoms): 148 to 268 s each on 16 vCPUs (AMD EPYC, Intel Xeon).", "levels of the glass in our DFT code, once with HSE06 and twice with dielectric-dependent PBE0, 6 runs (105 atoms): 164 to 646 s each on 16 vCPUs (AMD EPYC, Intel Xeon).", "melt and quench of the insulator on the channel with PET-MAD, 10 runs (235 atoms): 558 to 3,200 s each on 16 vCPUs (AMD EPYC, Intel Xeon).", "r²SCAN relaxation of the stack in our DFT code, 10 runs (235 atoms): 97 to 312 s each on 16 vCPUs (AMD EPYC, Intel Xeon)."]}